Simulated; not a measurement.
{"formula": "DyMgIn", "space_group": "P-62m", "property": "Seebeck coefficient against doping and temperature", "of": {"carriers": "electrons"}, "method": {"name": "Boltzmann equation at a constant relaxation time, on r²SCAN's bands with spin–orbit coupling", "program": "VASP 6.6.1 and BoltzTraP2 26.3.1", "known_error": "In our tests on six undoped semimetals at 300 K, it had the wrong sign in four, and missed the measured coefficients by 9 to 177 μV/K. In later tests with our DFT code on ScAs and WSi₂, whose bands overlap by over 1 eV, it had the right signs, and missed their small coefficients by up to 7 μV/K. Our only test on a doped crystal whose bands overlap by over 0.1 eV in r²SCAN was Cu₃SbSe₄, which is really a semiconductor, and there it missed measured coefficients by up to 340 μV/K."}, "notes": ["The bands are VASP's, with its own PAW files, since our DFT code can't give spin–orbit coupling with the PAW files that we made to hold 4f in the core. So their gap without the coupling can differ from the ground state's.", "Each mass is that of one parabolic band with as many electrons and the same conductivity or Seebeck coefficient. Those are of the electrons alone, and count the undoped crystal's own among them.", "The values without an axis are for grains of all orientations side by side.", "While one sign of carrier conducts, the coefficient depends on how the relaxation time changes with energy, and not on its length. The second set of values has scattering in proportion to the density of states, which in doped crystals missed measurements by more, nearly always falling short, and sometimes had the wrong sign. Among undoped semimetals it had the measured sign in CoSi, NbP, NbAs, TaAs and ScAs, but on r²SCAN's bands not in Fe₂VAl.", "Doping only moves the Fermi level in the static crystal's bands, which is crude at 10²¹ per cm³. Phonon drag and polarons are left out, and whether the crystal can be so doped or so heated isn't calculated.", "The remaining notes are on the crystal's structure and ground state.", "Dy is calculated as trivalent, with its 4f electrons held in the core, so their moment and levels are left out. Its PAW file is pslibrary's, regenerated with an added f projector that was set by agreement with VASP."], "caution": "Some of these results are doubtful; see the notes after them.", "structure": {"cell": {"a": 7.496, "c": 4.658}, "sites": [["Dy", "3f", 0.4348, 0, 0], ["Mg", "3g", 0.7587, 0, 0.5], ["In", "1a", 0, 0, 0], ["In", "2d", "1/3", "2/3", 0.5]], "relaxed_in": "r²SCAN", "starting_structure": "a calculated one from the Materials Project"}, "values": {"net_doping_per_cm3": [1e+18, 1e+19, 1e+20, 1e+21], "seebeck_coefficient_microvolt_per_K": {"300 K": [-15, -15, -15, -16], "600 K": [-27, -27, -28, -32], "900 K": [-28, -28, -31, -42]}, "seebeck_coefficient_with_scattering_by_density_of_states_microvolt_per_K": {"300 K": [6, 7, 9, 16], "600 K": [10, 10, 13, 29], "900 K": [9, 9, 12, 31]}, "seebeck_coefficient_by_axis_microvolt_per_K": {"a": {"300 K": [-6, -6, -6, -24], "600 K": [-15, -15, -18, -47], "900 K": [-20, -21, -25, -56]}, "c": {"300 K": [-22, -22, -21, -11], "600 K": [-36, -36, -36, -21], "900 K": [-34, -34, -35, -30]}}, "conductivity_over_relaxation_time_1e18_per_ohm_m_s": {"300 K": [61, 61, 64, 83], "600 K": [61, 61, 63, 81], "900 K": [63, 63, 65, 80]}, "conductivity_over_relaxation_time_by_axis_1e18_per_ohm_m_s": {"a": {"300 K": [40, 40, 41, 49], "600 K": [41, 41, 41, 52], "900 K": [44, 44, 44, 55]}, "c": {"300 K": [100, 100, 110, 150], "600 K": [100, 100, 110, 140], "900 K": [100, 100, 110, 130]}}, "undoped_seebeck_coefficient_microvolt_per_K": {"300 K": -15, "600 K": -27, "900 K": -28}, "undoped_seebeck_coefficient_with_scattering_by_density_of_states_microvolt_per_K": {"300 K": 6, "600 K": 10, "900 K": 9}, "undoped_seebeck_coefficient_by_axis_microvolt_per_K": {"a": {"300 K": -6, "600 K": -15, "900 K": -20}, "c": {"300 K": -22, "600 K": -36, "900 K": -34}}, "undoped_conductivity_over_relaxation_time_1e18_per_ohm_m_s": {"300 K": 61, "600 K": 61, "900 K": 63}, "undoped_conductivity_over_relaxation_time_by_axis_1e18_per_ohm_m_s": {"a": {"300 K": 40, "600 K": 41, "900 K": 44}, "c": {"300 K": 100, "600 K": 100, "900 K": 100}}, "undoped_carriers_of_each_sign_per_cm3": {"300 K": 3.3e+20, "600 K": 3.7e+20, "900 K": 4.6e+20}, "fermi_level_above_the_conduction_band_bottom_eV": {"300 K": [0.2, 0.2, 0.22, 0.34], "600 K": [0.19, 0.19, 0.2, 0.33], "900 K": [0.17, 0.17, 0.19, 0.3]}, "conductivity_mass_in_electron_masses": {"300 K": [0.25, 0.26, 0.28, 0.47], "600 K": [0.3, 0.3, 0.32, 0.5], "900 K": [0.38, 0.38, 0.4, 0.56]}, "seebeck_mass_in_electron_masses": {"300 K": [0.67, 0.67, 0.69, 0.96], "600 K": [0.76, 0.76, 0.78, 1.0], "900 K": [0.88, 0.88, 0.9, 1.1]}, "highest_power_factor_over_relaxation_time_1e10_W_per_m_K2_s": {"300 K": 2.1, "600 K": 8.2, "900 K": 14}, "doping_at_that_power_factor_per_cm3": {"300 K": 1e+21, "600 K": 1e+21, "900 K": 1e+21}, "seebeck_coefficient_at_that_power_factor_microvolt_per_K": {"300 K": -16, "600 K": -32, "900 K": -42}, "overlap_of_these_bands_eV": 0.69}, "ground_state": {"method": "r²SCAN", "program": "our DFT code", "energy_above_hull_meV_per_atom": 0, "magnetic_order_without_4f_moments": "none"}, "notes_on_the_results": {"notes": ["The undoped crystal's own electrons and holes change the coefficient by 10 μV/K or more up to 10²¹ per cm³ at 300 K, up to 10²¹ at 600 K and up to 10²¹ at 900 K, and the second set's often at heavier doping and lower temperature too. Those values hang on the overlap, and on giving electrons and holes the same relaxation time. r²SCAN can close a real gap. In our DFT code and without spin–orbit coupling, HSE06 gives these bands no gap.", "The bands have an overlap of 0.69 eV, against an overlap of 0.70 eV without spin–orbit coupling. A narrow gap or an overlap can change much with the method, and these results with it. The 4f electrons of Dy are held in the core. That leaves out their moments, which would scatter the carriers, and their levels, which may lie in the gap and trap them.", "Within 0.3 eV of their bottom, the conduction bands have minima at A (one valley), at a point near k = (0.22, 0.18, 0) (6 valleys, 0.01 eV higher), at A (one valley, 0.09 eV higher), at a point near k = (0.5, 0, 0.26) (6 valleys, in one spin–orbit branch, 0.27 eV higher) and further off at other points. Here k is in the reciprocal axes of the conventional cell. Valleys with a barrier of under 15 meV between them count as one. Where the coupling parts the spins, a valley that is named for a point may lie beside it.", "BoltzTraP2 interpolated the bands from 633 k-points that symmetry leaves distinct, and misses further points in and around the overlap by about 2 meV.", "If the real crystal has a gap, even HSE06 may leave it too narrow or closed, since the structure was relaxed without one, which can move the bonds that set it.", "The undoped values hang on the overlap, and the coefficient above all on the assumption that electrons and holes have the same relaxation time. At 300, 600 and 900 K the two sets disagree even in its sign, so the bands alone don't settle it.", "The highest power factor is sought among the dopings of 10¹⁷ to 10²¹ per cm³ that give the coefficient the carriers' own sign, and leave the Fermi level within 0.5 eV of the overlap. At 300, 600 and 900 K it is still rising at one of those limits. At 300, 600 and 900 K its coefficient is under 100 μV/K in size, so the carriers' own conduction of heat would leave a poor thermoelectric.", "The remaining notes are on the crystal's structure and ground state.", "Learned potentials relaxed some other structures of this formula and put them higher, and DFT didn't calculate them, so one may still be lower."]}, "run_times": {"this_property": ["VASP, r²SCAN single point, 2 runs (9 atoms): 77 s (36 k-points, light settings) and 3.2 min (243 k-points) on 4 vCPUs (AMD EPYC).", "VASP, r²SCAN single point with band energies (9 atoms, 243 k-points, bands at 278 k-points): 8.0 min on 16 vCPUs (Intel Xeon).", "VASP, r²SCAN+SOC single point with band energies, 4 runs (9 atoms, 324 k-points): from 18 min (bands at 25 k-points) to 70 min (bands at 256 k-points) on 16 vCPUs, summing to 3.3 h.", "BoltzTraP2, band interpolation and Boltzmann transport (9 atoms, 24 bands, 633 irreducible k-points): 18 s on 4 vCPUs (AMD EPYC).", "BoltzTraP2, band interpolation and search for valleys (9 atoms, 24 bands, 633 irreducible k-points): 13 s on 4 vCPUs (AMD EPYC).", "Together these used 55 vCPU-hours."]}}